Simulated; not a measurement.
{"formula": "Cr3TeO8", "space_group": "P6_3mc", "property": "Bader charges", "method": {"name": "r²SCAN+U (U = 1 eV on Cr), with Bader's analysis of the density", "program": "our DFT code", "known_error": "In our tests on over 100 crystals, our DFT code's and VASP's mean charges of an element differed by 0.01 e in the median, and by about 0.3 e at most, in perchlorates, where our DFT code's match a calculation with all the electrons."}, "notes": ["Sites are numbered by element in the order of the structure's list, and are given only where an element's atoms differ by 0.05 e or more.", "A Bader charge is not an oxidation state: in a salt it's usually smaller, and in an alloy it also counts how the atoms share the space.", "Our own script averages the atoms' charges, and gives any maximum of the density on a bond between two like atoms of a non-metal or metalloid to those atoms.", "The values leave out spin–orbit coupling.", "The remaining notes are on the crystal's structure and ground state.", "In our tests on oxides, the gap in r²SCAN with a U missed measured ones by 0.5 eV on average, and was about as often too wide as too narrow.", "r²SCAN+U can choose the wrong magnetic order, or give one to a crystal that really has none."], "caution": "The crystal's structure or ground state is in some doubt; see the notes after the results.", "values": {"mean_charges_e": {"Cr": 1.94, "Te": 3.39, "O": -1.15}, "charges_of_unlike_sites_e": {"O1": -1.03, "O2": -1.11, "O3": -1.22, "O4": -1.14}, "mean_basin_volumes_Å3": {"Cr": 7.5, "Te": 8.8, "O": 13.0}}, "structure": {"cell": {"a": 5.877, "c": 9.05}, "sites": [["Cr", "6c", 0.1706, 0.8294, 0], ["Te", "2b", "1/3", "2/3", 0.2774], ["O", "2a", 0, 0, 0.0806], ["O", "2b", "1/3", "2/3", 0.8953], ["O", "6c", 0.1721, 0.8279, 0.3845], ["O", "6c", 0.4782, 0.5218, 0.131]], "relaxed_in": "r²SCAN+U (U = 1 eV on Cr)", "starting_structure": "a calculated one from the Alexandria database"}, "ground_state": {"method": "r²SCAN+U", "program": "our DFT code", "energy_above_hull_meV_per_atom": 111, "magnetic_order": "ferromagnetic", "kind_of_order_is_decided_in_this_method": false}, "notes_on_the_results": {"notes": ["The remaining notes are on the crystal's structure and ground state.", "The magnetic order is undecided, since the lowest states are too close to rank with confidence."]}, "run_times": {"this_property": ["Our DFT code, r²SCAN+U single point with Bader charges (24 atoms, 196 k-points, spin-polarised): 41 s on 16 vCPUs (AMD EPYC)."]}}